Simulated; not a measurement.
{"formula": "Mg8In3Ga2", "space_group": "Cmmm", "property": "electric field gradients and quadrupole couplings", "method": {"name": "r²SCAN", "program": "dft", "known_error": "In our tests on 74 crystals, 83 quadrupole couplings of various elements lay typically 10% from the measured ones, and within 25% four times in five, though small ones can be far off."}, "notes": ["The gradients are for atoms at rest. Vzz is the tensor's principal value of largest size. A coupling is the size of eQVzz/h, for the isotope's tabulated quadrupole moment Q (Stone, IAEA, INDC(NDS)-0833, 2021). A site's number counts its element's sites in the structure's order.", "Spin–orbit coupling is left out, which can move the gradients at and beside In. In our tests it moved some heavy elements' by next to nothing, and Bi's in Bi₂Se₃ by over half."], "caution": "Some of these results are doubtful; see the notes after them.", "structure": {"cell": {"a": 9.274, "b": 14.236, "c": 4.58}, "sites": [["Mg", "4i", 0, 0.1269, 0], ["Mg", "4i", 0, 0.3467, 0], ["Mg", "8q", 0.2505, 0.1419, 0.5], ["In", "2c", 0.5, 0, 0.5], ["In", "4g", 0.2568, 0, 0], ["Ga", "4j", 0, 0.241, 0.5]], "relaxed_in": "r²SCAN", "starting_structure": "a calculated one from the Alexandria database"}, "values": {"sites": {"Mg1": {"Vzz_1e21_V_per_m2": 0.52, "asymmetry": 0.97, "isotope": "25Mg", "quadrupole_coupling_size_MHz": 2.49, "highest_NQR_line_MHz": 0.661}, "Mg2": {"Vzz_1e21_V_per_m2": -1.16, "asymmetry": 0.89, "isotope": "25Mg", "quadrupole_coupling_size_MHz": 5.56, "highest_NQR_line_MHz": 1.5}, "Mg3": {"Vzz_1e21_V_per_m2": -1.01, "asymmetry": 0.69, "isotope": "25Mg", "quadrupole_coupling_size_MHz": 4.84, "highest_NQR_line_MHz": 1.35}, "In1": {"Vzz_1e21_V_per_m2": 5.85, "asymmetry": 0.0, "isotope": "115In", "quadrupole_coupling_size_MHz": 109, "highest_NQR_line_MHz": 18.2}, "In2": {"Vzz_1e21_V_per_m2": -10.4, "asymmetry": 0.25, "isotope": "115In", "quadrupole_coupling_size_MHz": 195, "highest_NQR_line_MHz": 32.3}, "Ga": {"Vzz_1e21_V_per_m2": 4.07, "asymmetry": 0.28, "Vzz_axis": "along b", "isotope": "69Ga", "quadrupole_coupling_size_MHz": 16.8, "highest_NQR_line_MHz": 8.53}}}, "ground_state": {"method": "r²SCAN", "program": "dft", "energy_above_hull_meV_per_atom": 43, "magnetic_order": "none"}, "notes_on_the_results": {"notes": ["By Löwdin's projections, Ga's p orbital along the axis of Vzz holds 1.19 electrons, and the two across it 1.38 each on average. These counts move charge from anions to cations, so they compare only between sites with like neighbours, and to about 0.03 electron. In our tests an imbalance of under 0.2 electron followed the gradient poorly.", "At Mg1, Mg2, Mg3, In1 and In2, a coarser mesh of k-points may change the gradient by up to a quarter, or by 0.04 × 10²¹ V/m² where it is small.", "Where the asymmetry is near 1, Vzz's sign and axis say little."]}, "run_times": {"this_property": ["r²SCAN single point with electric field gradients, 2 runs (13 atoms): 9 s (288 k-points) and 19 s (600 k-points) on 16 vCPUs (AMD EPYC).", "r²SCAN single point (13 atoms, 288 k-points): 14 s on 16 vCPUs (AMD EPYC).", "Together these used 11 vCPU-minutes."]}}